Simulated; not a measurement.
{"what": "Modifying a surface, as before an etch: added O, on bare Ir(111)", "coverage": "3 O atoms in the cell, which is 3.9 per nm², or 1/4 for each (1×1) cell of the unreconstructed face", "series": "The coverage changes, through 1, 3, 4, 6, 9, 12 and 18 in the cell.", "method": "Plane-wave PAW DFT in our DFT code, with a smooth cutoff centred on 570 eV, a shifted 4×4 mesh, a dipole correction, and Gaussian smearing of 0.2 eV, extrapolated to zero. Slabs and gases were relaxed in r²SCAN+rVV10. RPBE and rev-vdW-DF2 are single points on the r²SCAN+rVV10 structures and lattice, and of those only rev-vdW-DF2 has dispersion. The cell keeps the untreated lattice, so a modified layer can be strained. Energies have no zero-point, thermal or spin–orbit terms, and none is a barrier. Each slab's energy had a search for lower electronic states, spin-polarised ones included. Each gas is the lowest of a few shapes, in each functional's own lowest spin, which needn't be the measured ground state.", "starting_surface": "Ir₆₀, over 76.4 Å². The slab was cut from the bulk crystal, with 5 atomic layers. The lowest 2 are held at the bulk's places.", "search": "Basin hopping with short anneals, on the learned potentials PET-MAD-XS and PET-MAD-S (1.6), which have no spin, tried 8,503 structures, with the added atoms on the surface, in its bonds and beneath it. The lowest structures with other added elements were also tried here, first on a learned potential. The surface's own atoms could move, but none was added or lost. A structure didn't count if a molecule had come off, if two like added atoms had bonded, if one lay among the held atoms, or if it stood over 6 Å above the starting top. DFT calculated 16 of them and relaxed 5, with PET-MAD-S choosing the optimiser's steps. DFT ranked them without spin, apart from the few that had a search for lower states, and then tried 1 of the others again with spin. The lowest in this cell needn't be the real surface's form, nor one that it can reach.", "known_errors": "This kind's check against measurements passed for structures, and missed for energies and levels. In r²SCAN+rVV10, 25 bond lengths of adatoms on metals, Si and Ge were off by a mean 1.3% (0.03 Å), and the commonest site was right in all 30 layers, though for I on Ni(100) the lowest structure was a rebuilt one, and not the measured overlayer. It overbound H, O, Cl and I on metals by a mean 12% of the bond to the free atom (0.41 eV in 14 cases, against a mark of 8%), and by 28% in the four with a halogen. On those 14, rev-vdW-DF2 erred by 12% and RPBE by 5%. They take the lowest calculated coverage, which can be below the measured one. In r²SCAN+rVV10, eight changes of a work function, ionisation energy or electron affinity were off by a mean 38% (0.51 eV, against a mark of 25%), and 11 of 12 measured signs were right. The largest error was 87% (2.6 eV), for O on diamond, where the search found a rebuilt layer that the real surface needn't have. Against nine measured enthalpies of reactions among main-group gases, the bare electronic energies were off by a mean 2% (0.16 eV) in r²SCAN+rVV10, 8% in RPBE, 5% in rev-vdW-DF2 and 2% in HSE06. Against four of tungsten's fluorides, which also lack spin–orbit coupling, r²SCAN+rVV10 overbound by a mean 7% (0.9 eV). Removal energies haven't been checked against measurements, and aren't etch rates. They can jump by several eV between coverages, with how well the hole heals. Of about 1,600 whose remaining atoms another calculation also reached, a fifth were over 10% lower with the rest in its lowest known form. RPBE's removal energies can be far below the others'. In one test each on Si, TiN and HfO₂, relaxing the slabs in RPBE at its own volume raised them by 1, 5 and 19% (up to 0.65 eV), which closed under a fifth of that difference. A second search, twice as hard and from another seed, ended over 0.05 eV a cell above or below the first in 3 of 78 plain overlayers, and in 33 of 76 rebuilt layers. Those 33 differed by a median 3% of the mean reaction energy (0.04 eV), and four by over 10%. On the same structures and one k-point, VASP differed from our DFT code by a mean 0.7% in both 173 reaction energies (0.01 eV) and 100 removal energies (0.03 eV).", "lowest_structure_in_r²SCAN+rVV10": "The added atoms lie on the surface, and break none of its back bonds.", "reaction_energies_eV (negative is downhill)": [{"reaction": "1/2 O₂(g) → O(surface)", "mean_from_the_starting_surface": {"r²SCAN+rVV10": -1.93, "RPBE": -1.39, "rev-vdW-DF2": -1.86}, "methods_on_its_sign": "they agree", "mean_from_1_to_3_in_the_cell": {"r²SCAN+rVV10": -1.89, "RPBE": -1.36, "rev-vdW-DF2": -1.82}}, {"reaction": "O(g) → O(surface)", "mean_from_the_starting_surface": {"r²SCAN+rVV10": -4.76, "RPBE": -4.29, "rev-vdW-DF2": -4.94}, "methods_on_its_sign": "they agree"}, {"reaction": "H₂O(g) → O(surface) + H₂(g)", "mean_from_the_starting_surface": {"r²SCAN+rVV10": 0.56, "RPBE": 0.97, "rev-vdW-DF2": 0.56}, "methods_on_its_sign": "they agree"}], "taking_off_an_atom": {"about": "The energy to take one atom of the surface into the gas, alone or with ligands from within 5 Å. PET-MAD-S ranked up to 12 unlike atoms that have enough within that reach, mostly with only their own and the nearest others, and DFT relaxed what the easiest of those left behind. That had no further search, so each value is an upper bound on its reaction's energy in this cell. A lone atom was taken from a modified site. Bonds and moves are net changes, since a like atom can drop into the hole. Only these products were tried.", "from_this_surface": [{"leaves_as": "Ir(g)", "its_unpaired_electrons_in_r²SCAN+rVV10": 3, "energy_eV": {"r²SCAN+rVV10": 8.87, "RPBE": 7.45, "rev-vdW-DF2": 8.84}, "methods_on_the_sign": "they agree", "bonds_cut": {"Ir–Ir": 9, "Ir–O": 1}, "atoms_tried": 2, "largest_move_of_the_rest_Å": 0.19}, {"leaves_as": "IrO₂(g)", "its_unpaired_electrons_in_r²SCAN+rVV10": 1, "energy_eV": {"r²SCAN+rVV10": 7.5, "RPBE": 5.08, "rev-vdW-DF2": 6.76}, "methods_on_the_sign": "they agree", "bonds_cut": {"Ir–Ir": 9, "Ir–O": 5}, "its_ligands": "It had 1 of its 2 ligands, and took 1 from other atoms.", "atoms_tried": 3, "largest_move_of_the_rest_Å": 0.08, "with_the_rest_in_its_lowest_known_form": {"about": "Another calculation reached a lower structure of the remaining atoms, by taking Ir off the surface with added O (1 in the cell). Getting there from this one may take several hops, which weren't calculated.", "energy_eV": {"r²SCAN+rVV10": 7.2, "RPBE": 4.78, "rev-vdW-DF2": 6.5}}}, {"leaves_as": "IrO₃(g)", "its_unpaired_electrons_in_r²SCAN+rVV10": 1, "energy_eV": {"r²SCAN+rVV10": 7.36, "RPBE": 4.62, "rev-vdW-DF2": 6.58}, "methods_on_the_sign": "they agree", "bonds_cut": {"Ir–Ir": 9, "Ir–O": 8}, "its_ligands": "It had 1 of its 3 ligands, and took 2 from other atoms.", "atoms_tried": 3, "largest_move_of_the_rest_Å": 0.08}], "from_the_starting_surface": [{"leaves_as": "Ir(g)", "its_unpaired_electrons_in_r²SCAN+rVV10": 3, "energy_eV": {"r²SCAN+rVV10": 9.39, "RPBE": 8.04, "rev-vdW-DF2": 9.35}, "methods_on_the_sign": "they agree", "bonds_cut": {"Ir–Ir": 9}, "atoms_tried": 1, "largest_move_of_the_rest_Å": 0.05}]}, "the_modified_layer": {"about": "All in r²SCAN+rVV10, as means over each group. For the surface's own atoms, two numbers are the values before and after the modification. Bonds are judged by distance. A back bond joins two of the starting surface's atoms, other than H and terminal groups, and counts as broken once it's 25% longer or another atom has gone into it. ICOHP (more negative for a stronger covalent bond, and not a bond energy) and the bond order ICOBI come from our DFT code's own, still provisional projection, and compare only between bonds of the same elements. Bader's charges are left out where their basins are in doubt. Löwdin's depend on the projection, and show only trends.", "added_atoms": [{"atoms": "3 O, bonded to 3 Ir, in an fcc hollow", "height_over_those_Å": 1.32, "Bader_charge_e": -0.8, "Löwdin_charge_e": -0.62, "O–Ir": {"length_Å": 2.047, "ICOHP_eV": -3.25, "ICOBI": 0.45}}], "lowest_and_highest_added_atom_over_the_starting_top_Å": [1.36, 1.36], "mean_distance_to_the_nearest_like_added_atom_Å": {"O": 4.69}, "the_surface's_atoms": [{"atoms": "9 Ir, bonded to 1 O of the added atoms", "rise_Å": 0.04, "Bader_charge_e": [-0.07, 0.22], "change_of_Löwdin_charge_e": 0.21, "back_bonds_an_atom": {"before": 9.0, "kept": 9.0}, "kept_back_bonds": {"to": "Ir", "length_Å": [2.699, 2.714], "ICOHP_eV": [-1.53, -1.38], "ICOBI": [0.277, 0.25]}}], "broken_back_bonds_in_the_cell": 0}, "levels_eV": {"work_function_before_and_after": {"r²SCAN+rVV10": [5.65, 5.98], "RPBE": [5.36, 5.64], "rev-vdW-DF2": [5.77, 6.04]}, "its_change": {"r²SCAN+rVV10": 0.33, "RPBE": 0.28, "rev-vdW-DF2": 0.28}}, "other_structures": {"others_that_r²SCAN+rVV10_relaxed_to_within_0.01_to_0.2_eV_a_cell": 3, "some_with_other_sites_or_bonds (which needn't be the next lowest)": [{"r²SCAN+rVV10_energy_above_this_one_eV_a_cell": 0.74, "added_atoms": "3 O bonded to 3 Ir. Broken bonds of the surface's own: 51. New ones: 51."}]}, "structure": {"about": "Relaxed in r²SCAN+rVV10, in Cartesian Å, and without its 36 deepest atoms.", "cell": [[9.391, 0.0, 0.0], [-4.695, 8.133, 0.0], [0.0, 0.0, 28.0]], "added": ["O 4.68 8.11 12.16", "O 4.68 0.02 12.16", "O -2.32 4.07 12.16"], "others": ["Ir -0.74 4.07 10.85", "Ir 3.89 1.39 10.85", "Ir 3.89 6.74 10.85", "Ir 6.24 0.01 10.83", "Ir 6.28 2.73 10.83", "Ir -3.12 5.41 10.83", "Ir -0.78 6.80 10.83", "Ir -3.15 8.13 10.83", "Ir 8.62 1.33 10.83", "Ir 1.58 2.74 10.79", "Ir 1.58 5.40 10.79", "Ir 3.88 4.07 10.79", "Ir 3.14 5.43 8.63", "Ir 0.77 4.07 8.63", "Ir 3.14 2.70 8.63", "Ir -1.56 2.70 8.63", "Ir -1.56 5.43 8.63", "Ir 3.12 0.00 8.63", "Ir 5.48 1.37 8.63", "Ir -3.91 6.77 8.63", "Ir 7.81 0.00 8.63", "Ir 0.78 1.35 8.61", "Ir 0.78 6.78 8.61", "Ir 5.48 4.07 8.61"]}, "run_times": ["r²SCAN+rVV10 relaxation of the starting surface in our DFT code, with other functionals' single points (60 atoms): 1,848 s on 16 vCPUs (AMD EPYC).", "r²SCAN+rVV10 relaxations of a gas in our DFT code, with other functionals' single points, 7 runs (1 to 4 atoms): 29 to 1,806 s each on 8 vCPUs (AMD EPYC).", "relaxations with the treatment undone, on the learned potential PET-MAD-S (1.6): 21 s on 32 vCPUs (Intel Xeon).", "r²SCAN+rVV10 relaxations of the surfaces that products leave behind, in our DFT code, with other functionals' single points, 2 runs (59 to 60 atoms): 1,747 to 3,126 s each on 32 vCPUs (AMD EPYC, Intel Xeon).", "basin hopping on the learned potentials PET-MAD-XS and PET-MAD-S (1.6), 2 runs (63 atoms): 640 to 827 s each on 16 vCPUs (Intel Xeon).", "r²SCAN+rVV10 relaxations of a coverage's candidates in our DFT code, with other functionals' single points, 2 runs (63 atoms): 2,289 to 3,102 s each on 32 vCPUs (AMD EPYC, Intel Xeon).", "relaxations with a learned potential, and not DFT (63 atoms): 1 s on one shared H100."]}